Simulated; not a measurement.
{"formula": "CuIn2", "space_group": "Fddd", "property": "optical response and colour of a metal", "method": {"name": "r²SCAN", "program": "dft", "known_error": "In our tests on 21 metals, its reflectance near 633 nm missed the measured one by 4 percentage points in the median, but by 19 to 28 in copper, TiN and AuAl₂, and in an earlier test by 38 in VN."}, "notes": ["The spectrum is that of independent particles, without local fields or spin–orbit coupling. The free electrons' damping isn't calculated, but taken as 0.1 eV. The transitions between bands are smeared by 0.1 eV, and their lifetimes, which would smooth peaks and dips, are left out.", "A reflectance is a flat surface's at normal incidence, and the colour is that of its mirror reflection in daylight. They and ε are means over polarisations. The film is free-standing and has that mean ε, and the sunlight is AM1.5G. The sphere is far smaller than the wavelength, and a value for a range is a mean over photon energy.", "r²SCAN puts the filled d bands of Cu too high, so any transitions from them begin too low, in a true metal by some tenths of an eV.", "The lowest plasmon is taken as the first energy at which ε₁ rises through zero with an ε₂ under 2, or under 5 if that zero is sharp. The strongest peak of energy loss can lie far higher. Over 8 eV ε₁ often grazes zero, so the plasmon can be many eV wide, and another zero could have counted. Its energy hasn't been tested against measurement."], "values": {"unscreened_plasma_energy_of_free_electrons_eV": 7.31, "least_unscreened_plasma_energy_over_polarisations_eV": 6.76, "polarisation_of_plasmon_and_onset": "along a", "lowest_plasmon_eV": 12.08, "interband_onset_eV": null, "reflectance_percent": {"450 nm": 81, "550 nm": 82, "633 nm": 82, "650 nm": 82}, "permittivity_at_633_nm": {"ε1": -34, "ε2": 28}, "interband_ε2": {"0.5 eV": 161, "0.75 eV": 78, "1 eV": 51, "1.25 eV": 46, "1.5 eV": 41, "2 eV": 25, "3 eV": 8.4, "5 eV": 3.1}, "plasmonic_quality_−ε1/ε2_at_633_nm": 1.2, "colour_CIELAB": {"L*": 93, "a*": 0, "b*": 1, "C*": 1}, "sunlight_absorbed_by_an_opaque_piece_percent": 18, "daylight_through_a_10_nm_film_percent": 13, "width_of_hyperbolic_range_eV": 0.0, "absorption_of_a_small_sphere_in_water_um2_per_um3": {"400 to 700 nm": 6.8, "700 to 1350 nm": 2.0}, "mean_interband_ε2_from_800_to_2500_nm": 66}, "structure": {"origin_choice": 2, "cell": {"a": 5.499, "b": 9.778, "c": 17.595}, "sites": [["Cu", "16g", 0.125, 0.125, 0.2522], ["In", "16f", 0.125, 0.2882, 0.125], ["In", "16g", 0.125, 0.125, 0.5399]], "relaxed_in": "r²SCAN", "starting_structure": "a calculated one from the Open Quantum Materials Database"}, "ground_state": {"method": "r²SCAN", "program": "dft", "energy_above_hull_meV_per_atom": 62, "magnetic_order": "none"}, "notes_on_the_results": {"notes": ["The free electrons' plasma energy is 7.31 eV (7.9 along a, 7.2 along b and 6.8 along c). The plasmon is given for light polarised along a, where the crystal conducts best. With the transitions between bands, the lowest plasmon lies at 12.08 eV, where that polarisation's ε₁ rises through zero and ε₂, with the free electrons' part, is 0.41.", "For light polarised along a, the ε₂ of the transitions between bands is already over 1 at 0.3 eV, the lowest energy that is looked at, so no onset is given. A clear window, in which it stays under 1 just above the plasmon, is looked for only where the plasmon lies under 5 eV.", "The absorption of a small sphere of it in water has no strong, clear peak between 0.5 and 5 eV, but rises to 113 μm² per μm³ by 5 eV. The sphere's plasmon needs ε₁ near −3.5 and a small ε₂.", "The remaining notes are on the crystal's structure and ground state.", "The crystal lies 62 meV per atom above another structure of this formula, one built by analogy with a form of AuIn₂, in space group Fm-3m."]}, "run_times": {"this_property": ["r²SCAN single point with independent-particle optics (12 atoms, 320 k-points, 160-point k-mesh for the optics, 162 bands, k·p interpolation between the k-points): 4.4 min on 4 vCPUs (Intel Xeon)."]}}